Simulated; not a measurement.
{"formula": "MnVF4", "space_group": "P2_1/c", "property": "band gap and magnetic moments under pressure", "method": {"name": "r²SCAN+U (U = 1.7 eV on Mn and 1 eV on V), from cells of slightly less and more volume with the shape and atoms relaxed, at 0 K", "program": "dft", "known_error": "In our tests of r²SCAN on nine mostly stiff crystals without moments, the gap's dE/d ln V was on average 1.0 eV from the measured one and its dE/dP 7 meV per GPa, though a soft crystal's error per GPa can be many times that, and those tests say nothing of a magnet's slopes."}, "notes": ["The remaining notes are on the crystal's structure and ground state.", "In our tests on five chlorides and bromides, the gap in r²SCAN with a U was up to 1.5 eV too narrow. We have tested no fluoride, whose gap may be several eV too narrow.", "r²SCAN+U can choose the wrong magnetic order, or give one to a crystal that really has none."], "caution": "Some of these results are doubtful; see the notes after them.", "values": {"gap_slope_with_pressure_meV_per_GPa": 4.4, "gap_slope_with_log_volume_eV": -0.43, "least_direct_gap_slope_with_log_volume_eV": -0.58, "log_moment_slope_with_log_volume": 0.07, "hydrostatic_bulk_modulus_GPa": 98.0}, "structure": {"cell": {"a": 5.859, "b": 4.841, "c": 5.847, "beta": 111.51}, "sites": [["Mn", "2a", 0, 0, 0], ["V", "2d", 0.5, 0, 0.5], ["F", "4e", 0.1548, 0.1887, 0.3526], ["F", "4e", 0.35, 0.6981, 0.6577]], "relaxed_in": "r²SCAN+U (U = 1.7 eV on Mn and 1 eV on V)", "starting_structure": "a calculated one from the Alexandria database"}, "ground_state": {"method": "r²SCAN+U", "program": "dft", "energy_above_hull_meV_per_atom": 2, "band_gap_eV": 2.19, "magnetic_order": "antiferromagnetic"}, "notes_on_the_results": {"notes": ["With 2% less and more volume (steps of 0.02 in ln V), and the shape and atoms relaxed, in the same magnetic order, the pressure changes by +2.05 and −1.87 GPa, which is a bulk modulus of 98.0 GPa. Each 1% of volume changes a by 0.35%, b by 0.40% and c by 0.35%, and the angles too.", "The r²SCAN+U gap changes by +9 meV when squeezed and by −8 meV when stretched, so dE/d ln V is −0.43 eV and dE/dP is 4.4 meV per GPa.", "The least direct gap changes by +12 meV when squeezed and by −11 meV when stretched, so its dE/d ln V is −0.58 eV and its dE/dP is 5.9 meV per GPa.", "The integral of the spin density's size, which is 1.31 μB per atom, changes by −0.14% when squeezed and by +0.14% when stretched, so d ln m/d ln V is 0.07.", "A slope of under 1 eV in the volume is within the method's error, so even its sign is unsure.", "The remaining notes are on the crystal's structure and ground state.", "In rougher runs, whose k-points may differ, another magnetic order lies only 2.3 meV per Mn or V atom above the one that is given, and has a gap in r²SCAN+U that is about 0.3 eV narrower."]}, "run_times": {"this_property": ["r²SCAN+U relaxation in a fixed cell, 7 runs (12 atoms, 240 k-points, spin-polarised): from 22 s to 37 s (both of those: 3 steps) on 16 vCPUs (AMD EPYC), summing to 3.4 min.", "r²SCAN+U single point with band energies, 3 runs (12 atoms, 240 k-points, spin-polarised): from 16 s (bands at 106 k-points) to 27 s (bands at 115 k-points) on 16 vCPUs (AMD EPYC), summing to 64 s.", "Together these used 72 vCPU-minutes."]}}